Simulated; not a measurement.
{"formula": "Rh2Cu", "space_group": "P-3m1", "property": "electric field gradients and quadrupole couplings", "method": {"name": "r²SCAN", "program": "dft", "known_error": "In our tests on 74 crystals, 83 quadrupole couplings of various elements lay typically 10% from the measured ones, and within 25% four times in five, though small ones can be far off."}, "notes": ["The gradients are for atoms at rest. Vzz is the tensor's principal value of largest size. A coupling is the size of eQVzz/h, for the isotope's tabulated quadrupole moment Q (Stone, IAEA, INDC(NDS)-0833, 2021)."], "caution": "Some of these results are doubtful; see the notes after them.", "values": {"sites": {"Rh": {"Vzz_1e21_V_per_m2": -1.73, "asymmetry": 0.0}, "Cu": {"Vzz_1e21_V_per_m2": -1.45, "asymmetry": 0.0, "Vzz_axis": "along c", "isotope": "63Cu", "quadrupole_coupling_size_MHz": 7.69, "highest_NQR_line_MHz": 3.85}}}, "structure": {"cell": {"a": 2.664, "c": 6.412}, "sites": [["Rh", "2d", "1/3", "2/3", 0.3306], ["Cu", "1a", 0, 0, 0]], "relaxed_in": "r²SCAN", "starting_structure": "a calculated one from the Alexandria database"}, "ground_state": {"method": "r²SCAN", "program": "dft", "energy_above_hull_meV_per_atom": 48, "magnetic_order": "none"}, "notes_on_the_results": {"notes": ["By Löwdin's projections, Cu's d orbitals hold 9.71 electrons, and dxy + dx²−y² − (dxz + dyz)/2 − dz² is +0.05, with z along the axis of Vzz. These counts move charge from anions to cations, so they compare only between sites with like neighbours, and to about 0.03 electron. A positive imbalance makes Vzz more positive, but uneven p orbitals, which aren't counted, often outweigh it.", "At Rh, a coarser mesh of k-points may change the gradient by up to a quarter, or by 0.04 × 10²¹ V/m² where it is small."]}, "run_times": {"this_property": ["r²SCAN single point with electric field gradients (3 atoms, 24,696 k-points): 16 s on 16 vCPUs (AMD EPYC).", "r²SCAN single point with electric field gradients (3 atoms, 11,979 k-points): 27 s on 4 vCPUs (AMD EPYC).", "r²SCAN single point (3 atoms, 6,084 k-points): 25 s on 4 vCPUs (AMD EPYC).", "Together these used 7.7 vCPU-minutes."]}}